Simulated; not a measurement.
{"material": "amorphous SiO₂/largely crystalline HfO₂ with an oxide layer of 75% Li and 25% Na", "family": "dipole layers between amorphous silica and largely crystalline hafnia", "design": {"dopant": "Li", "codopant": "Na", "share": 25}, "added_cations_1e14_per_cm2": {"Li": 5.44, "Na": 1.81}, "method": "Learned potentials made this structure. NEP89 quenched the two films, and PET-MAD relaxed them, and then, with every mass set to 25 u, melted the middle of the stack at 5000 K, held it at 3200 K for 4.5 ps, cooled it to 1400 K in 9 ps and then to 100 K, and relaxed it. r²SCAN at 500 eV (PAW, Γ point, dipole correction) then relaxed it for up to 12 steps, towards 0.12 eV/Å. Atoms tagged 0 stayed where the potentials put them, and those tagged 2 moved as one body. The undoped stacks' and crystalline oxides' values were calculated beforehand in the DFT code, with the same PAW files. A threshold shift is the vacuum step of a blank, which is the same stack with a layer of HfO₂, less this stack's.", "check_against_measurements": "This method missed its check: for six elements, differences between mean shifts were 0.32 V off, where 0.25 was allowed and predicting no change gives 0.44. That supports a large change's direction, and not its size. The other quantities are unchecked. No measured shift was compared for Li. No measured shift was compared for Na.", "limits": "There is no silicon channel, gate metal or fixed charge, and the layer was put at the interface by hand. The potentials have no explicit long-range electrostatics. PET-MAD's energies favour large dipoles more than r²SCAN's do, so it probably exaggerates differences between layers. The slab's free faces can set its gap. The melt's height is fixed by an assumed volume for each oxide, which the added thickness mostly repeats.", "note": "This is one small glass. Its step scatters from glass to glass by 0.6 to 1.2 V, depending on the layer, so only the mean of many is a prediction. A state's shares are as the DFT code divides it among the atoms, and another division would give other shares.", "zero_of_the_shifts": "The blank only adds HfO₂ to HfO₂, which should shift nothing, yet its vacuum step lies 0.26 ± 0.05 V from that of the stack with no layer, for an unknown cause. So the zero of these shifts is unsure by about that much, and those from the blank were mostly more negative than the measured ones.", "threshold_shift_of_all_cells_V": {"mean": -1.028, "standard_error": 0.078, "cells": 127, "mean_from_the_stack_with_no_layer": -0.762}, "r2SCAN": {"vacuum_step_hafnia_less_silica_eV": -1.612, "slab_gap_eV": 3.775, "highest_filled_state_shares": {"O": 0.93, "Si": 0.04, "Hf": 0.0, "Li": 0.02, "Na": 0.01}, "lowest_empty_state_shares": {"O": 0.39, "Si": 0.0, "Hf": 0.61, "Li": 0.0, "Na": 0.0}, "threshold_shift_V": 1.065, "largest_force_left_eV_per_angstrom": 0.064, "dopants": {"Li": {"effective_coordination_number": 2.95, "oxygen_bond_angstrom": 1.963, "share_of_its_oxygens_on_Si": 0.77, "share_of_its_oxygens_on_Hf": 0.62}, "Na": {"effective_coordination_number": 4.18, "oxygen_bond_angstrom": 2.366, "share_of_its_oxygens_on_Si": 0.78, "share_of_its_oxygens_on_Hf": 0.67}}, "Si_O_Si_bridges": 40, "oxygens_on_one_Si": 16, "O_O_bonds": 0}, "structure_from_the_learned_potentials": {"cell_angstrom": [10.5, 10.5, 28.0], "elements": "O O Si Si O O O O O Si O O O Si Si Si O O Si O Si O O Si O Si O Si O O O O O O O Si Si O Si O Si Si Si O O O Si Si O Si O O O O Si O O Si O O O O O O Si O O O O O Si O Hf O O O O Hf Hf Hf O O O O O Hf O Hf O Hf O O O O Hf Hf O O Hf O O O Hf Hf Hf O O O O Hf O O Hf O O Hf Hf O O O O O O O O Hf O Hf O O O O Hf O O O Hf Hf O Hf O O Hf O O Li O Li Li Li O Na O Na Li Li", "tags": "010111000101001111101011001110110110000000100001010000011011101101010011221212221111212121112222121211121222112221121122122111121112122122211212111111111111", "positions_angstrom": [[4.548, 9.423, 6.387], [9.843, 3.444, 9.481], [1.286, 8.733, 8.996], [0.587, 2.464, 9.896], [2.58, 4.389, 12.979], [3.817, 1.802, 11.14], [8.358, 1.677, 8.557], [8.595, 7.397, 7.85], [8.01, 4.345, 7.662], [4.455, 5.56, 10.2], [7.079, 8.586, 5.897], [0.161, 1.348, 11.014], [4.397, 6.359, 8.774], [4.321, 5.8, 7.277], [7.991, 1.714, 14.203], [3.704, 0.668, 12.325], [9.026, 8.615, 10.18], [8.346, 4.564, 12.233], [9.317, 5.678, 11.643], [0.946, 1.65, 8.539], [9.37, 7.312, 9.265], [2.76, 8.645, 8.308], [5.96, 1.492, 9.792], [3.833, 4.754, 14.007], [8.089, 6.135, 5.671], [7.242, 4.876, 6.318], [9.521, 1.915, 13.871], [4.549, 2.349, 9.802], [4.618, 9.895, 11.922], [6.336, 0.711, 5.415], [7.64, 9.346, 12.24], [2.911, 5.724, 10.786], [6.229, 2.314, 7.454], [5.257, 4.321, 13.415], [3.801, 6.332, 14.468], [0.662, 1.818, 6.928], [0.393, 9.435, 6.321], [3.767, 2.085, 8.389], [6.037, 2.273, 5.857], [2.039, 2.406, 6.352], [8.977, 3.139, 8.126], [6.831, 1.205, 8.455], [0.857, 10.466, 11.575], [0.237, 0.528, 6.022], [6.647, 10.227, 7.834], [4.456, 2.57, 5.716], [3.451, 2.866, 6.971], [8.996, 8.648, 11.815], [1.895, 8.942, 5.879], [1.885, 4.721, 11.546], [9.952, 2.892, 6.843], [6.951, 3.549, 5.345], [3.434, 4.455, 7.254], [9.718, 8.455, 5.728], [8.378, 7.651, 6.263], [4.796, 3.94, 9.988], [1.714, 3.412, 10.556], [3.227, 8.516, 6.734], [10.278, 9.543, 12.345], [0.403, 5.296, 11.772], [2.119, 0.328, 12.539], [3.613, 6.975, 6.407], [0.286, 6.767, 14.796], [5.509, 6.209, 11.149], [6.135, 9.835, 6.336], [8.957, 5.981, 10.064], [0.512, 7.299, 9.172], [9.102, 7.133, 12.382], [0.296, 9.447, 7.934], [5.799, 5.492, 6.711], [10.33, 5.836, 15.939], [1.458, 9.588, 10.344], [1.416, 0.11, 21.125], [5.251, 8.864, 20.646], [1.152, 5.015, 16.741], [0.048, 0.114, 22.598], [1.096, 7.113, 19.064], [9.253, 1.86, 22.226], [1.415, 7.11, 21.124], [9.253, 8.859, 22.228], [3.508, 3.8, 15.337], [8.788, 1.562, 17.375], [3.4, 9.581, 18.349], [8.574, 9.338, 17.984], [5.296, 7.113, 22.604], [5.152, 8.725, 18.54], [8.108, 0.11, 22.654], [5.484, 5.474, 18.35], [2.528, 1.86, 20.842], [0.21, 5.326, 18.59], [6.519, 3.59, 18.965], [7.39, 2.951, 15.061], [0.049, 7.113, 22.599], [8.108, 3.611, 22.652], [4.0, 8.859, 22.229], [6.665, 7.11, 21.13], [6.601, 5.107, 16.796], [0.001, 5.366, 20.641], [2.281, 10.444, 17.025], [7.776, 1.861, 20.842], [3.556, 1.627, 17.283], [6.252, 1.922, 16.976], [7.794, 3.521, 16.978], [1.416, 3.61, 21.125], [6.193, 10.158, 13.22], [8.107, 7.11, 22.655], [5.296, 0.112, 22.603], [7.777, 5.361, 20.841], [4.046, 3.949, 18.284], [5.106, 2.075, 18.546], [7.779, 8.86, 20.842], [5.297, 3.612, 22.604], [4.0, 5.36, 22.23], [4.413, 7.01, 17.458], [1.339, 3.558, 18.953], [4.001, 1.859, 22.231], [7.346, 0.066, 17.047], [6.412, 7.131, 19.077], [0.001, 8.865, 20.642], [5.25, 5.365, 20.647], [3.035, 9.308, 15.52], [0.048, 3.612, 22.597], [2.855, 3.611, 22.652], [5.841, 9.173, 16.72], [1.081, 1.976, 16.77], [10.406, 1.982, 18.451], [9.314, 3.84, 18.411], [6.665, 0.109, 21.131], [6.175, 0.15, 18.911], [9.777, 6.65, 17.329], [7.476, 0.29, 14.974], [2.856, 0.11, 22.653], [4.422, 7.927, 15.546], [0.001, 1.865, 20.64], [2.529, 8.861, 20.838], [0.87, 0.136, 18.856], [9.252, 5.36, 22.227], [6.664, 3.611, 21.13], [5.249, 1.866, 20.646], [2.538, 3.46, 17.028], [0.694, 9.238, 16.676], [2.855, 7.11, 22.652], [10.368, 8.674, 18.327], [2.528, 5.361, 20.84], [4.521, 1.196, 13.641], [0.998, 8.412, 14.967], [5.623, 8.492, 14.126], [8.942, 2.686, 12.148], [10.371, 2.936, 15.061], [5.552, 2.625, 12.795], [7.114, 1.579, 12.824], [4.337, 7.669, 12.248], [9.315, 4.567, 15.745], [7.454, 5.125, 14.339], [4.978, 2.321, 15.243], [6.472, 4.953, 11.966]]}, "structure_after_r2SCAN": {"cell_angstrom": [10.5, 10.5, 28.0], "elements": "O O Si Si O O O O O Si O O O Si Si Si O O Si O Si O O Si O Si O Si O O O O O O O Si Si O Si O Si Si Si O O O Si Si O Si O O O O Si O O Si O O O O O O Si O O O O O Si O Hf O O O O Hf Hf Hf O O O O O Hf O Hf O Hf O O O O Hf Hf O O Hf O O O Hf Hf Hf O O O O Hf O O Hf O O Hf Hf O O O O O O O O Hf O Hf O O O O Hf O O O Hf Hf O Hf O O Hf O O Li O Li Li Li O Na O Na Li Li", "tags": "010111000101001111101011001110110110000000100001010000011011101101010011221212221111212121112222121211121222112221121122122111121112122122211212111111111111", "positions_angstrom": [[4.548, 9.423, 6.387], [9.834, 3.45, 9.478], [1.286, 8.733, 8.996], [0.543, 2.439, 9.895], [2.492, 4.345, 12.967], [3.825, 1.81, 11.149], [8.358, 1.677, 8.557], [8.595, 7.397, 7.85], [8.01, 4.345, 7.662], [4.403, 5.556, 10.201], [7.079, 8.586, 5.897], [0.067, 1.32, 10.989], [4.397, 6.359, 8.774], [4.321, 5.8, 7.277], [7.807, 1.638, 14.243], [3.627, 0.65, 12.303], [8.984, 8.606, 10.177], [8.276, 4.557, 12.234], [9.266, 5.659, 11.638], [0.946, 1.65, 8.539], [9.364, 7.307, 9.266], [2.76, 8.645, 8.308], [5.957, 1.503, 9.79], [3.684, 4.684, 14.056], [8.089, 6.135, 5.671], [7.242, 4.876, 6.318], [9.344, 1.855, 13.96], [4.545, 2.35, 9.798], [4.504, 9.854, 11.887], [6.336, 0.711, 5.415], [7.553, 9.27, 12.276], [2.842, 5.678, 10.749], [6.229, 2.314, 7.454], [5.127, 4.2, 13.529], [3.658, 6.268, 14.483], [0.662, 1.818, 6.928], [0.393, 9.435, 6.321], [3.767, 2.085, 8.389], [6.037, 2.273, 5.857], [2.039, 2.406, 6.352], [8.977, 3.139, 8.126], [6.831, 1.205, 8.455], [0.778, 10.454, 11.559], [0.237, 0.528, 6.022], [6.647, 10.227, 7.834], [4.456, 2.57, 5.716], [3.451, 2.866, 6.971], [8.926, 8.629, 11.809], [1.895, 8.942, 5.879], [1.825, 4.678, 11.529], [9.952, 2.892, 6.843], [6.951, 3.549, 5.345], [3.434, 4.455, 7.254], [9.718, 8.455, 5.728], [8.378, 7.651, 6.263], [4.786, 3.942, 9.996], [1.682, 3.348, 10.577], [3.227, 8.516, 6.734], [10.199, 9.54, 12.338], [0.347, 5.259, 11.758], [2.034, 0.362, 12.505], [3.613, 6.975, 6.407], [0.008, 6.633, 14.825], [5.401, 6.196, 11.218], [6.135, 9.835, 6.336], [8.934, 5.974, 10.056], [0.512, 7.299, 9.172], [9.077, 7.118, 12.365], [0.296, 9.447, 7.934], [5.799, 5.492, 6.711], [10.073, 5.719, 15.99], [1.424, 9.58, 10.352], [1.096, 0.019, 21.175], [4.93, 8.773, 20.696], [0.893, 4.915, 16.786], [-0.273, 0.023, 22.648], [0.795, 7.019, 19.122], [8.932, 1.769, 22.276], [1.095, 7.019, 21.174], [8.932, 8.768, 22.278], [3.287, 3.754, 15.385], [8.516, 1.476, 17.433], [3.106, 9.417, 18.377], [8.292, 9.247, 18.009], [4.976, 7.022, 22.654], [4.886, 8.634, 18.58], [7.787, 0.019, 22.704], [5.203, 5.387, 18.366], [2.207, 1.769, 20.892], [-0.066, 5.224, 18.641], [6.236, 3.505, 19.017], [7.154, 2.845, 15.111], [-0.272, 7.022, 22.649], [7.787, 3.52, 22.702], [3.68, 8.768, 22.279], [6.344, 7.019, 21.18], [6.33, 5.0, 16.831], [-0.32, 5.275, 20.691], [2.016, 10.328, 17.071], [7.455, 1.77, 20.892], [3.227, 1.523, 17.446], [5.968, 1.836, 17.009], [7.536, 3.427, 17.047], [1.095, 3.519, 21.175], [6.064, 10.084, 13.209], [7.787, 7.018, 22.705], [4.976, 0.021, 22.653], [7.456, 5.27, 20.891], [3.772, 3.876, 18.31], [4.836, 1.988, 18.588], [7.458, 8.769, 20.892], [4.976, 3.521, 22.654], [3.679, 5.269, 22.28], [4.173, 6.929, 17.459], [1.061, 3.467, 18.998], [3.68, 1.768, 22.281], [7.076, -0.013, 17.069], [6.117, 7.035, 19.13], [-0.319, 8.774, 20.692], [4.929, 5.274, 20.697], [2.771, 9.219, 15.549], [-0.273, 3.521, 22.647], [2.535, 3.52, 22.702], [5.584, 9.096, 16.754], [0.791, 1.906, 16.797], [10.145, 1.892, 18.492], [9.037, 3.744, 18.483], [6.345, 0.018, 21.181], [5.886, 0.062, 18.954], [9.513, 6.544, 17.368], [7.277, 0.216, 15.004], [2.535, 0.019, 22.703], [4.21, 7.891, 15.563], [-0.32, 1.774, 20.69], [2.209, 8.77, 20.888], [0.583, 0.041, 18.902], [8.932, 5.269, 22.277], [6.344, 3.52, 21.18], [4.929, 1.775, 20.696], [2.293, 3.362, 17.051], [0.421, 9.132, 16.727], [2.534, 7.019, 22.702], [10.082, 8.583, 18.372], [2.207, 5.27, 20.89], [4.43, 1.144, 13.63], [0.734, 8.276, 15.043], [5.416, 8.472, 14.149], [8.843, 2.67, 12.234], [10.171, 2.791, 15.236], [5.399, 2.563, 12.684], [6.99, 1.518, 12.834], [4.149, 7.623, 12.277], [9.055, 4.446, 15.829], [7.283, 5.043, 14.373], [5.069, 2.493, 15.112], [6.39, 4.918, 11.962]]}, "run_times": ["melt and quench of 2 cells with the learned potential PET-MAD, 64 runs (156 atoms): 2,222 to 4,991 s each on 4 vCPUs (AMD EPYC, Intel Xeon).", "r²SCAN relaxation, 127 runs (156 atoms): 95 to 758 s each on 16 vCPUs (AMD EPYC, Intel Xeon).", "HSE06 single point, 4 runs (156 atoms): 324 to 595 s each on 16 vCPUs (AMD EPYC, Intel Xeon)."]}